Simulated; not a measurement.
{"formula": "Y3Ni4Ga2", "space_group": "C2/m", "property": "orbital make-up of the electronic states", "method": {"name": "r²SCAN, with Löwdin's projections of the states", "program": "our DFT code", "known_error": "In our tests on 61 crystals, our DFT code and VASP agreed within 0.05 eV on a centre and 1 point on a share nine times in ten, but another choice of orbitals often changes a share by 10 to 60% of itself, and typically moves a centre by 0.1 eV, or by 0.3 for an early metal's d and 0.7 for a metal's p."}, "notes": ["Our DFT code projects the states on free atoms' orbitals, made orthogonal by Löwdin's method, and our own script averages over energy, so counts and shares are approximate.", "A shell's centre is the mean energy of the middle 80% of its filled states, over all its element's atoms, and its marks are the means around their 10% and 90% points. Its count includes its share of the bonds, so a formally empty shell has one too.", "Energies are from the Fermi level, and states are counted down to −12 eV, or −17 for Y 4d, Ga 4s and Ga 4p. A shell may have gaps between its marks, so its centre is a mean and needn't be a level. Weight in a distant band can pull a mark far out, and the centre too.", "Densities of states are of both spins, and are converged to about 5%, except beside narrow peaks and in dips. Those at the Fermi level are averaged over about 0.1 eV, so beside a steep edge they take in its tail.", "The rest of the states lies in shells that aren't named, such as most elements' outer s, or in no orbital, as between the atoms. Most metals' empty p shells aren't projected on, so their neighbours' counts and shares take in part of that weight.", "The d shell of Y is wide enough to take in part of the neighbours' states, so its weight in the filled states and at the Fermi level can be too high."], "structure": {"cell": {"a": 9.705, "b": 4.093, "c": 8.088, "beta": 98.61}, "sites": [["Y", "2a", 0, 0, 0], ["Y", "4i", 0.3759, 0, 0.6198], ["Ni", "4i", 0.0837, 0, 0.6345], ["Ni", "4i", 0.2658, 0, 0.9146], ["Ga", "4i", 0.3204, 0, 0.2178]], "relaxed_in": "r²SCAN", "starting_structure": "a calculated one from the Open Quantum Materials Database"}, "values": {"filled_shells": {"Y 4d": {"electrons_per_atom": 2.1, "centre_eV": -2.28, "lower_mark_eV": -5.5, "upper_mark_eV": -0.4}, "Ni 3d": {"electrons_per_atom": 8.9, "centre_eV": -1.99, "lower_mark_eV": -3.1, "upper_mark_eV": -1.0}, "Ga 4s": {"electrons_per_atom": 1.2, "centre_eV": -7.16, "lower_mark_eV": -8.5, "upper_mark_eV": -3.2}, "Ga 4p": {"electrons_per_atom": 2.6, "centre_eV": -2.89, "lower_mark_eV": -4.9, "upper_mark_eV": -0.5}}, "states_at_the_fermi_level_per_eV_per_atom": 0.59, "mean_states_per_eV_per_atom_in_ranges_from_the_fermi_level": {"−1.5 to 0 eV": 0.93, "−0.3 to 0 eV": 0.62, "0 to 0.3 eV": 0.68, "0 to 1.5 eV": 0.71}, "shares_at_the_fermi_level_percent": {"Ni 3d": 35, "Y 4d": 34, "Ga 4p": 17, "Ga 4s": 1, "the rest": 12}, "states_at_the_fermi_level_per_eV_per_atom_of_its_element": {"Y 4d": 0.6, "Ni 3d": 0.47, "Ga 4s": 0.031, "Ga 4p": 0.46}}, "ground_state": {"method": "r²SCAN", "program": "our DFT code", "energy_above_hull_meV_per_atom": 9, "magnetic_order": "none"}, "notes_on_the_results": {"notes": ["Within 1.5 eV of the Fermi level the density of states, per eV and atom and averaged over about 0.1 eV, is highest (1.89) at −1.25 eV. Within 1.5 eV of the Fermi level it is lowest (0.51) at +0.85 eV."]}, "run_times": {"this_property": ["Our DFT code, r²SCAN single point with density of states (9 atoms, 500 k-points, 2,916-point k-mesh for the density of states): 49 s on 16 vCPUs (AMD EPYC)."]}}